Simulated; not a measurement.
{"formula": "Ti3Zn", "space_group": "Pm-3m", "property": "magnetic ground state among collinear orders", "method": {"name": "r²SCAN", "program": "dft", "known_error": "On metals with no moment on V to Ni or in an f shell in our tests, it told rightly whether a magnet has a net moment or is an antiferromagnet in 4 of 7, gave moments to 7 of 18 that have no magnetic order, and made weak magnets' moments several times too large. Its competing phases and elements may have used any of our builds. Put on one zero, their energies agreed within 0.13 meV per atom in nine of ten, but about one magnetic run in fifty ended in another state."}, "notes": ["The moments are spins alone, and a site's is that within a sphere whose radius is about 0.4 of its atom's shortest bond.", "r²SCAN can give a metal moments that are too large, or that the real one lacks, and can choose the wrong order."], "caution": "Some of these results are doubtful; see the notes after them.", "values": {"magnetic_order": "antiferromagnetic", "kind_of_order_is_decided_in_this_method": true, "net_moment_μB_per_formula_unit": 0.0, "site_moments_μB": {"Ti": [0.61, -0.61, 0.0]}, "list_of_orders": [{"order": "the ground state's order (spins opposed in all of the Ti–Ti pairs at 2.83 Å and 1/3 at 4.00 Å)", "energy_meV_per_magnetic_atom": -13.8}, {"order": "spins opposed in none of the Ti–Ti pairs at 2.83 Å and 1/3 at 4.00 Å (0.5 μB on only 2/3 of the Ti)", "energy_meV_per_magnetic_atom": -3.7}, {"order": "no moments", "energy_meV_per_magnetic_atom": 0}]}, "structure": {"cell": {"a": 4.011}, "sites": [["Ti", "3c", 0, 0.5, 0.5], ["Zn", "1a", 0, 0, 0]], "relaxed_in": "r²SCAN", "starting_structure": "a calculated one from the Materials Project"}, "ground_state": {"method": "r²SCAN", "program": "dft", "energy_above_hull_meV_per_atom": 22}, "notes_on_the_results": {"notes": ["By their coarse meshes of k-points, the list's energies can be several meV off.", "Another structure of this formula, one built by analogy with a form of Ti₃Hg, in space group Pm-3n, lies 12 meV per atom below the crystal.", "Spins are opposed in all of the Ti–Ti pairs at 2.84 Å and in 1/3 at 4.01 Å.", "This is the lowest state found from seven collinear starts. The list's distances and energies, per magnetic atom, are from rougher runs with fewer k-points, on the structure relaxed from parallel spins. With the two compared states relaxed and with the full k-points, this state lies 13.8 meV per magnetic atom below the state without moments. The atoms that count as magnetic here are 2/3 of the Ti.", "In its magnetic order, a distortion strains the crystal by up to 0.4%, which is averaged out in the structure that is given."]}}